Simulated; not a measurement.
{"formula": "RbTlBiBr6", "space_group": "P312", "property": "refractive index and optical absorption", "method": {"name": "r²SCAN+rVV10 by independent particles, moved to HSE06's gap, without excitons, local fields, phonons or spin–orbit coupling", "program": "dft", "known_error": "We have no test on magnets, and in our tests on 54 other crystals with direct gaps over 1.2 eV, it missed the refractive index measured below the gap by 3% on average."}, "notes": ["The onsets share the error of HSE06's gap. We have no test on such magnets, and in our tests on 44 magnetic insulators of 3d metals HSE06 missed the measured gap by 0.7 eV on average.", "The remaining notes are on the crystal's structure and ground state.", "r²SCAN+rVV10 can choose the wrong magnetic order, or give one to a crystal that really has none."], "caution": "Some of these results are doubtful; see the notes after them.", "structure": {"cell": {"a": 7.541, "c": 7.098}, "sites": [["Rb", "1a", 0, 0, 0], ["Tl", "1d", "1/3", "2/3", 0.5], ["Bi", "1f", "2/3", "1/3", 0.5], ["Br", "6l", 0.3809, 0.0103, 0.2591]], "relaxed_in": "r²SCAN+rVV10", "starting_structure": "a calculated one from the Alexandria database"}, "values": {"refractive_index_at_long_wavelengths": 2.2, "electronic_permittivity": 4.84, "refractive_index_at_589_nm": 2.27, "refractive_index_at_589_nm_by_polarisation": {"across c": 2.29, "along c": 2.23}, "birefringence_at_long_wavelengths": 0.104, "birefringence_at_589_nm": 0.058, "abbe_number": null, "onset_of_direct_absorption_at_1_per_μm_eV": 0.87, "onset_above_band_gap_eV": 0.15, "onset_of_direct_absorption_at_10_per_μm_eV": 0.87, "direct_absorption_at_589_nm_per_μm": 0.22, "efficiency_of_an_ideal_solar_cell_0.5_μm_thick_by_direct_absorption_percent": 6.0}, "ground_state": {"method": "r²SCAN+rVV10", "program": "dft", "energy_above_hull_meV_per_atom": 86, "magnetic_order": "antiferromagnetic"}, "notes_on_the_results": {"notes": ["Every transition is moved up by 0.47 eV, which makes the least direct gap 0.87 eV, as in HSE06. The band gap in HSE06 is 0.72 eV, and without phonons nothing is absorbed between the two.", "The transition across r²SCAN+rVV10's least direct gap is weak: its Kane energy 2|p|²/m is 0.15 eV, as a mean over polarisations (0.00 across c and 0.44 along c). No transition at that point up to 3.0 eV higher has a mean Kane energy of 1 eV. But absorption is strong just above that gap, so the transition across the least direct gap doesn't describe the edge.", "Up to 8 eV, the mean ε₂, smoothed by 0.1 eV, has 5 peaks, of which the lowest in energy and the most prominent are 1.8 at 2.8 eV, 2.7 at 3.6 eV, 7.0 at 4.9 eV and 8.3 at 5.7 eV.", "Light of 589 nm lies above the direct gap, so the index there is the real part of a complex one, which we haven't tested and which can change fast with the wavelength. The mean index rises by 0.2048 from 656 to 486 nm, for an Abbe number of 6.2, which doesn't count, since the crystal absorbs at or near those wavelengths.", "Sunlight (AM1.5G) offers 59.6 mA/cm² above the band gap of 0.72 eV, of which a film 500 nm thick on a mirror, with no reflection at its front, absorbs 15.9 by direct transitions. With only the radiative loss of a perfect absorber with that gap, a film's efficiency would be 6.0%. That is as uncertain as the absorption near the edge.", "The shift exceeds the gap that it corrects, so the strength of the absorption near the edge is uncertain. Where that absorption is strong, the index is uncertain too, even at long wavelengths. In a magnet one shift for all transitions is crude, and those within an ion's own shell, which colour many such crystals, are missing. If p, d or f levels of Tl and Bi form a band edge, spin–orbit coupling mixes them, which can brighten a weak or forbidden transition, though not one that parity forbids.", "The remaining notes are on the crystal's structure and ground state.", "In r²SCAN+rVV10, a gap as narrow as this crystal's is often half the real one, or less."]}, "run_times": {"this_property": ["HSE06 single point with band energies, 2 runs (18 atoms, 12 k-points, spin-polarised): 1.8 min (bands at 4 k-points) and 2.9 min (bands at 3 k-points) on 16 vCPUs.", "r²SCAN+rVV10 single point with independent-particle optics (18 atoms, 196 k-points, 196 bands, k·p interpolation between the k-points, spin-polarised): 4.1 min on 16 vCPUs (Intel Xeon).", "r²SCAN+rVV10 single point with independent-particle optics (18 atoms, 196 k-points, 1 k-point for the optics, 25 empty bands, spin-polarised): 79 s on 16 vCPUs (Intel Xeon).", "Together these used 2.7 vCPU-hours."]}}